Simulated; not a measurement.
{"formula": "Y3ScO6", "space_group": "Cmc2_1", "property": "point defect", "of": {"defect": "interstitial Y"}, "method": {"name": "DD-RSH-CAM supercell at one k-point, with the atoms held where r²SCAN left them after a search in PBEsol, and corrected for its size", "program": "VASP 6.6.1, with our DFT code for the band gap and the permittivities, and pydefect 0.10.1 for the correction"}, "notes": ["Charges from +3 to +1 were calculated, in a supercell of 80 atoms whose images lie 10.5 Å apart. There, at one mean-value k-point, away from Γ, VASP relaxed seven defect structures with PBEsol, and then, with r²SCAN, the best at each charge that the defect held. A relaxation stops, often at its first step in the second functional, once it is predicted to gain under 4 meV more in the first or 8 meV in the second, and that gain is counted. One that runs out of steps may have up to 50 meV left. The size correction (after Kumagai and Oba) uses a static permittivity of 14.4 to 17.9 by axis.", "Each charge's spin was chosen at a k-point that splits degenerate levels, and in PBEsol unless another came close there, so a higher one may be the true one. Only its likeliest places were calculated, so a lower one may have been missed. Only the nearest neighbours are listed, so longer bonds may be left out.", "In our tests on nine oxides of Zn, Cd or main-group metals, DD-RSH-CAM's gap was always wider than the measured one, by 0.7 eV on average. So this gap may be too wide, and levels may lie nearer one edge or both than is given.", "The remaining notes are on the crystal's structure and ground state.", "The gap in r²SCAN is typically 20 to 30% too narrow, by our tests."], "caution": "Some of these results are doubtful; see the notes after them.", "structure": {"cell": {"a": 8.909, "b": 10.938, "c": 5.533}, "sites": [["Y", "4a", 0, 0.1028, 0], ["Y", "8b", 0.1998, 0.3874, 0.053], ["Sc", "4a", 0, 0.3388, 0.57], ["O", "4a", 0, 0.2775, 0.2254], ["O", "4a", 0, 0.4825, 0.8346], ["O", "8b", 0.1557, 0.2477, 0.7494], ["O", "8b", 0.1608, 0.0147, 0.2743]], "relaxed_in": "r²SCAN", "starting_structure": "a calculated one from the Alexandria database"}, "values": {"host_band_gap_eV": 6.78, "stable_charges": [3, 2, 1, 0], "further_charges_may_be_stable": true, "transition_levels": [{"charges": "+3/+2", "above_valence_band_eV": 5.0, "below_conduction_band_eV": 1.77}, {"charges": "+2/+1", "above_valence_band_eV": 5.86, "below_conduction_band_eV": 0.92}, {"charges": "+1/0", "above_valence_band_eV": null, "below_conduction_band_eV": null}]}, "ground_state": {"method": "r²SCAN", "program": "our DFT code", "energy_above_hull_meV_per_atom": 66, "magnetic_order": "none"}, "notes_on_the_results": {"notes": ["VASP then ran DD-RSH-CAM on three of the defect's structures and on the perfect cell, with the atoms held. Those are the states that were stable in r²SCAN or might become so, and the hybrid hasn't tested any other charge. The valence-band top is the perfect cell's highest level, moved by r²SCAN's step from its k-point to the true top, and the gap of 6.8 eV is DD-RSH-CAM's by our DFT code. DD-RSH-CAM's share of exact exchange falls from 100% at short range to 25% at long range, which is the inverse of the crystal's electronic permittivity, and is half way between at 0.3 Å.", "As the Fermi level rises through the gap, the defect's charge goes from +3 to +2, then +1, then 0. (+3/+2) lies 5.00 eV above the valence-band top and 1.77 eV below the conduction-band bottom. (+2/+1) lies 5.86 eV above the valence-band top and 0.92 eV below the conduction-band bottom. (+1/0) isn't settled: at a charge of 0, its electron might trap itself in so polar a crystal, and no distortion that would trap it was calculated. It isn't known whether the defect can turn negative.", "Counting from the valence-band top, the study from r²SCAN's energies, in HSE06's gap of 5.4 eV, has (+3/+2) at 3.92 eV; (+2/+1) at 4.60 eV; (+1/0) not settled. That puts (+3/+2) 1.48 eV and (+2/+1) 0.79 eV below HSE06's conduction-band bottom.", "At a charge of +3, it has 7 O at 2.24 to 2.39 Å. At a charge of +2, with one unpaired electron and 65% of the atoms' spin on one Y and one Sc, it has 7 O at 2.25 to 2.45 Å and 1 Sc at 2.63 Å. At a charge of +1, it has 7 O at 2.26 to 2.46 Å and 1 Sc at 2.61 Å.", "The remaining notes are on the crystal's structure and ground state.", "The crystal lies 66 meV per atom above another structure of this formula, one built by analogy with a form of Ho₃ScO₆, in space group R-3."], "on_the_method": {"known_error": "This sort of defect wasn't checked systematically, but donors' levels deeper than 0.1 eV were 0.4 eV from measured ones on average, and anion vacancies' 0.2 eV."}}, "run_times": {"this_property": ["Our DFT code, r²SCAN DFPT permittivity and Born charges with their ground state (20 atoms, 36 k-points, further k-points of its own for the field's response): 12 s on 16 vCPUs (AMD EPYC).", "Our DFT code, RPA@r²SCAN dielectric matrix at one q-point with its ground state (20 atoms, 2 k-points, 1,125 empty bands, 150 eV screening cutoff): 34 s on 16 vCPUs (AMD EPYC).", "Our DFT code, DD-RSH-CAM single point (20 atoms, 36 k-points): 89 s on 16 vCPUs (AMD EPYC).", "Our DFT code, DD-RSH-CAM's screened stand-in single point with band energies (20 atoms, 36 k-points, bands at 3 k-points): 1.9 min on 16 vCPUs (AMD EPYC).", "Our DFT code, r²SCAN single point (20 atoms, 36 k-points): 12 s on 4 vCPUs (AMD EPYC).", "Our DFT code, HSE06 single point with band energies (20 atoms, 36 k-points, bands at 3 k-points): 87 s on 16 vCPUs (AMD EPYC).", "Our DFT code, r²SCAN single point with band energies (20 atoms, 64 k-points, bands at 4 k-points): 14 s on 4 vCPUs (AMD EPYC).", "Our DFT code, r²SCAN DFPT Γ-point phonons, permittivity and Born charges with their ground state (20 atoms, 36 k-points, further k-points of its own for the field's response): 52 s on 16 vCPUs (AMD EPYC).", "pydefect, finite-size charge corrections, 13 runs: 2 to 3 s each on 4 vCPUs, summing to 31 s.", "Its runs, timed or not, include those on the perfect crystal, and the semilocal search for the defect's structures."]}}